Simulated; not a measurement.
{"formula": "Y2NiIrB2N2", "space_group": "P-4m2", "property": "relaxed structure and formation energy", "method": {"name": "r²SCAN", "program": "dft", "known_error": "On compounds other than oxides and halides in our tests, it missed measured formation enthalpies by 0.06 eV per atom and volumes by 1.6% on average. Its competing phases and elements may have used any of our builds. Put on one zero, their energies agreed within 0.13 meV per atom in nine of ten, but about one magnetic run in fifty ended in another state."}, "notes": ["A learned potential took the relaxation's first steps, and DFT finished it. No distortion of lower symmetry was looked for, except any that an order of spins or orbitals brings, so the crystal may be unstable against one.", "The values with spin–orbit coupling rest on a further run, with no atom moved. All the others leave it out.", "The hull is built from a list of measured and predicted phases of these elements, in the same method. Most of those were relaxed by a learned potential and then loosely by DFT, which in a few left the potential's cell as it was.", "In our tests the cohesive energies of 22 transition metals missed by 0.4 eV per atom on average, and a compound carries its elements' errors in proportion.", "The states at the Fermi level are averaged over about 0.1 eV.", "Our list of phases has no other structure of this formula, so none was compared."], "values": {"formation_energy_eV_per_atom": -1.298, "energy_above_hull_meV_per_atom": 0, "cohesive_energy_eV_per_atom": 6.55, "band_gap_eV": 0.0, "states_at_fermi_level_per_eV_per_atom": 0.32, "unenhanced_sommerfeld_coefficient_mJ_per_K2_per_mol_of_atoms": 0.76, "density_g_per_cm3": 8.25, "volume_Å3_per_atom": 12.03, "magnetic_order": "none", "formation_energy_with_spin_orbit_eV_per_atom": -1.296, "band_gap_with_spin_orbit_eV": 0.0, "states_at_fermi_level_with_spin_orbit_per_eV_per_atom": 0.33, "dimensions_of_bonding": 3, "is_polar": false, "nearest_neighbours_Å": {"B–N": 1.49, "Ir–B": 2.15, "Ni–B": 2.15, "Y–N": 2.32}, "neighbours": {"Y": "5 N (1 at 2.32 and 4 at 2.53 Å), 4 B at 2.86 Å, 2 Ni at 3.11 Å, 2 Ir at 3.11 Å and 8 Y (4 at 3.52 and 4 at 3.57 Å)", "Ni": "4 B at 2.15 Å, 4 Ir at 2.52 Å and 4 Y at 3.11 Å [NiB₄ tetrahedron]", "Ir": "4 B at 2.15 Å, 4 Ni at 2.52 Å and 4 Y at 3.11 Å [IrB₄ tetrahedron]", "B": "1 N at 1.49 Å, 2 Ni at 2.15 Å and 2 Ir at 2.15 Å", "N": "1 B at 1.49 Å and 5 Y (1 at 2.32 and 4 at 2.53 Å)"}, "shortest_distances_of_other_pairs_Å": {"Ni–Ni": 3.57, "Ir–Ir": 3.57}, "lowest_mixture_of_other_formulas": [{"formula": "YIrBN", "space_group": "P4/nmm", "share_of_atoms": 0.5, "formation_energy_eV_per_atom": -1.295, "structure_is_from": "OQMD"}, {"formula": "YNiBN", "space_group": "P4/nmm", "share_of_atoms": 0.5, "formation_energy_eV_per_atom": -1.213, "structure_is_by_analogy": true}], "energy_above_that_mixture_meV_per_atom": -44}, "structure": {"cell": {"a": 3.569, "c": 7.556}, "sites": [["Y", "2g", 0, 0.5, 0.3372], ["Ni", "1a", 0, 0, 0], ["Ir", "1b", 0.5, 0.5, 0], ["B", "2g", 0, 0.5, 0.8409], ["N", "2g", 0, 0.5, 0.6444]], "relaxed_in": "r²SCAN", "before_relaxation": {"source": "a calculated one from the Open Quantum Materials Database", "space_group": "P-4m2", "cell": {"a": 3.587, "c": 7.57}, "sites": [["Y", "2g", 0, 0.5, 0.3378], ["Ni", "1a", 0, 0, 0], ["Ir", "1b", 0.5, 0.5, 0], ["B", "2g", 0, 0.5, 0.8408], ["N", "2g", 0, 0.5, 0.6446]]}}, "notes_on_the_results": {"notes": ["Through its 5 N, Y shares edges with 8 Y, and corners with 4 Y (Y–N–Y 174°). That count leaves out Ni, Ir and B.", "The formation energy is relative to hcp Y (ferromagnetic in r²SCAN, unlike the real metal; the moments lower that metal by about 40 meV per Y atom), ferromagnetic fcc Ni, fcc Ir, α-rhombohedral B and N₂ molecules.", "No lower state came from starting with parallel or opposed spins."]}, "run_times": {"relaxation_and_ground_state": ["The learned potential PET-OMat, first guess at the structure, which DFT may not use (8 atoms): 9 s on 4 vCPUs (AMD EPYC).", "r²SCAN single point, 11 runs: from 7 s (8 atoms, 392 k-points, light settings) to 27 s (16 atoms, 196 k-points, spin-polarised, light settings) on 4 vCPUs (AMD EPYC), summing to 2.8 min.", "r²SCAN single point (16 atoms, 192 k-points, spin-polarised, light settings): 11 s on 16 vCPUs (AMD EPYC).", "r²SCAN relaxation (8 atoms, 384 k-points, 6 steps): 21 s on 4 vCPUs (AMD EPYC).", "r²SCAN relaxation (8 atoms, 968 k-points, 4 steps): 10 s on 16 vCPUs (AMD EPYC).", "r²SCAN single point with band energies (8 atoms, 486 k-points, bands at 205 k-points): 21 s on 4 vCPUs (AMD EPYC).", "r²SCAN single point with density of states (8 atoms, 216 k-points, 1,728-point k-mesh for the density of states): 20 s on 4 vCPUs (AMD EPYC).", "r²SCAN+SOC single point with density of states (8 atoms, 216 k-points, 1,728-point k-mesh for the density of states): 13 s on 16 vCPUs (AMD EPYC).", "Together these used 25 vCPU-minutes."]}}